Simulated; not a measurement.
{"formula": "Si3N4", "space_group": "P31c", "property": "point defect", "of": {"defect": "interstitial N"}, "method": {"name": "HSE06 supercell at one k-point, with the atoms relaxed from where r²SCAN left them after a search in PBEsol, and corrected for its size, with r²SCAN's changes of energy in a larger supercell of 168 atoms", "program": "VASP 6.6.1, with our DFT code for the band gap and the permittivities, and pydefect 0.10.1 for the correction", "known_error": "This sort of defect wasn't checked systematically, but donors' levels deeper than 0.1 eV were 0.3 eV from measured ones on average, and anion vacancies' 0.5 eV; those tests had no larger supercell and no relaxation in the hybrid."}, "notes": ["Charges from +1 to −3 were calculated, in a supercell of 84 atoms whose images lie 9.6 Å apart. There, at one mean-value k-point, away from Γ, VASP relaxed 30 defect structures with PBEsol, and then, with r²SCAN, the best at each charge that the defect held. A relaxation stops, often at its first step in the second functional, once it is predicted to gain under 4 meV more in the first or 8 meV in the second, and that gain is counted. One that runs out of steps may have up to 50 meV left. The size correction (after Kumagai and Oba) uses a static permittivity of 7.6 to 7.8 by axis.", "Each charge's spin was chosen in PBEsol, at a k-point that splits degenerate levels, so a higher one may be the true one. Only its likeliest places were calculated, so a lower one may have been missed. Only the nearest neighbours are listed, so longer bonds may be left out.", "The remaining notes are on the crystal's structure and ground state.", "The gap in r²SCAN is typically 20 to 30% too narrow, by our tests."], "caution": "Some of these results are doubtful; see the notes after them.", "structure": {"cell": {"a": 7.752, "c": 5.62}, "sites": [["Si", "6c", 0.082, 0.5125, 0], ["Si", "6c", 0.0863, 0.8329, 0.2921], ["N", "2a", 0, 0, 0.2927], ["N", "2b", "1/3", "2/3", 0.9444], ["N", "6c", 0.0034, 0.6852, 0.0386], ["N", "6c", 0.0455, 0.3902, 0.2727]], "relaxed_in": "r²SCAN", "starting_structure": "a calculated one from the Materials Project"}, "values": {"host_band_gap_eV": 6.13, "stable_charges": null, "transition_levels": [{"charges": "+1/-1", "above_valence_band_eV": 2.28, "below_conduction_band_eV": 3.86}, {"charges": "-1/-3", "above_valence_band_eV": 3.74, "below_conduction_band_eV": 2.39}]}, "ground_state": {"method": "r²SCAN", "program": "our DFT code", "energy_above_hull_meV_per_atom": 0, "magnetic_order": "none"}, "notes_on_the_results": {"notes": ["VASP then relaxed the perfect cell and six of the defect's structures in HSE06, on the same lattice. The perfect cell's atoms moved by up to 0.01 Å, which gained 0.00 eV, and the defect's structures were given the same moves beforehand. The valence-band top is the perfect cell's highest level, moved by r²SCAN's step from its k-point to the true top, and the gap of 6.1 eV is HSE06's by our DFT code.", "The study in r²SCAN has these doubts. A separate search, for the crystal's doping limits, found this defect lower in the first supercell, with a formation energy at the valence-band top of 3.24 eV at a charge of +3 and 3.44 eV at +2. So which charges are stable isn't settled, nor is any level or energy that this undercuts. The hybrid started only from its structures, so a level beside a charge of +3 and +2 isn't settled here either.", "With r²SCAN, VASP also relaxed the states that are stable or nearly so in a larger supercell, of 168 atoms whose images lie 13.4 Å apart, and corrected them likewise. That changed their energies by +0.01 eV at +1, +0.01 eV at 0, −0.01 eV at −1, +0.01 eV at −2 and −0.02 eV at −3. HSE06 wasn't run in that cell, and its energies at those charges are given the same changes.", "As the Fermi level rises through the gap, the defect's charge seems to go from +1 to −1, then −3. (+1/−1) lies 2.28 eV above the valence-band top and 3.86 eV below the conduction-band bottom. It takes more than one electron at once (negative U), and there the charge 0 lies 0.26 eV higher. (−1/−3) lies 3.74 eV above the valence-band top and 2.39 eV below the conduction-band bottom. It takes more than one electron at once (negative U), and there the charge −2 lies 0.49 eV higher.", "Counting from the valence-band top, the study from r²SCAN's energies, in the same gap, has (+1/−1) at 2.38 eV; (−1/−3) at 3.82 eV.", "At a charge of −3, it has 4 Si at 1.76 to 1.80 Å. At a charge of −1, it has 1 N at 1.64 Å and 2 Si at 1.78 to 1.83 Å. At a charge of +1, with two unpaired electrons and 83% of the atoms' spin on one N, it has 1 N at 1.39 Å.", "The defect's own relaxation in HSE06 gained 0.02 eV at +1, 0.01 eV at 0, 0.02 eV at −1, 0.01 eV at −2 and 0.01 eV at −3.", "The following capture's numbers are only for information, and aren't settled, since one of its two states isn't counted as stable. At a charge of −2 the defect can capture an electron from the conduction-band bottom, which frees 2.88 eV. The atoms then move, by 1.3 amu^½ Å in mass-weighted distance, and give 1.42 eV to phonons, so the emission peaks at 1.46 eV. Of that relaxation, 0.27 eV is the correction for the cell's size, mostly for the ions' polarisation beyond it. The motion and its forces are only those within the cell. By the forces that set off that motion, the phonons' mean energy is 98 meV, and so the Huang–Rhys factor is 14. That makes the band 0.88 eV wide at half its height in the cold, and 0.90 eV at 300 K. The two states' parabolas cross 0.38 eV up, which is the classical barrier to capture without light. Any error in HSE06's gap passes into these energies. This capture is at the level (−2/−3), 3.25 eV above the valence-band top and 2.88 eV below the conduction-band bottom. That isn't among the levels above, since the state at a charge of −2 misses being stable by 0.49 eV where it comes nearest. In that state, with one unpaired electron and 91% of the atoms' spin on three N, it has 4 Si at 1.79 to 1.93 Å and 2 N at 2.10 to 2.16 Å.", "HSE06 often makes so wide a gap too narrow, by a few tenths of an eV or, in the widest, by over 2 eV, so levels may lie further from one edge or both than is given, and one just inside the true gap may be missed.", "Another form of this crystal is 3 meV per atom lower, so this one may be unstable to a distortion that this supercell can't hold."]}, "run_times": {"this_property": ["Our DFT code, r²SCAN single point (28 atoms, 36 k-points): 8 s on 4 vCPUs (AMD EPYC).", "Our DFT code, HSE06 single point with band energies (28 atoms, 24 k-points, bands at 1 k-point): 51 s on 16 vCPUs (AMD EPYC).", "Our DFT code, r²SCAN single point with band energies (28 atoms, 80 k-points, bands at 4 k-points): 10 s on 4 vCPUs (AMD EPYC).", "Our DFT code, r²SCAN DFPT Γ-point phonons, permittivity and Born charges with their ground state (28 atoms, 36 k-points, 36-point k-mesh for the density and further k-points of its own for the field's response): 52 s on 16 vCPUs (AMD EPYC).", "pydefect, finite-size charge corrections, 50 runs: 2 to 3 s each on 4 vCPUs, summing to 1.8 min.", "Its runs, timed or not, include those on the perfect crystal, and the semilocal search for the defect's structures."]}}